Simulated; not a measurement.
{"formula": "YIn", "space_group": "P4/mmm", "property": "magnetic ground state among collinear orders", "method": {"name": "r²SCAN", "program": "dft", "known_error": "On metals with no moment on V to Ni or in an f shell in our tests, it told rightly whether a magnet has a net moment or is an antiferromagnet in 4 of 7, gave moments to 7 of 18 that have no magnetic order, and made weak magnets' moments several times too large. Its competing phases and elements may have used any of our builds. Put on one zero, their energies agreed within 0.13 meV per atom in nine of ten, but about one magnetic run in fifty ended in another state."}, "notes": ["The moments are spins alone, and a site's is that within a sphere whose radius is about 0.4 of its atom's shortest bond."], "caution": "Some of these results are doubtful; see the notes after them.", "values": {"magnetic_order": "antiferromagnetic", "kind_of_order_is_decided_in_this_method": true, "net_moment_μB_per_formula_unit": 0.0, "site_moments_μB": {"Y": [0.21, -0.21]}, "list_of_orders": [{"order": "the ground state's order (spins opposed in all of the Y–Y pairs at 4.41 Å)", "energy_meV_per_magnetic_atom": -5.9}, {"order": "parallel spins", "energy_meV_per_magnetic_atom": 0}, {"order": "no moments", "energy_meV_per_magnetic_atom": 9.1}]}, "structure": {"cell": {"a": 3.467, "c": 4.386}, "sites": [["Y", "1a", 0, 0, 0], ["In", "1d", 0.5, 0.5, 0.5]], "relaxed_in": "r²SCAN", "starting_structure": "a calculated one from the Materials Project"}, "ground_state": {"method": "r²SCAN", "program": "dft", "energy_above_hull_meV_per_atom": 8}, "notes_on_the_results": {"notes": ["By their coarse meshes of k-points, the list's energies can be several meV off.", "The crystal lies 8 meV per atom above another structure of this formula, one built by analogy with a form of YAl, in space group Cmcm.", "Spins are parallel out to 3.47 Å, and opposed in all of the Y–Y pairs at 4.39 Å and in none at 4.90 Å. The spins form alternating (001) layers, 4.4 Å apart. DFT often gives a metal weak moments that the real one lacks, so this one's may not be real.", "This is the lowest state found from eight collinear starts. The list's distances and energies, per Y, are from rougher runs with fewer k-points, on the structure relaxed from parallel spins. With the two compared states relaxed and with the full k-points, this state lies 6.3 meV per Y below parallel spins."]}}